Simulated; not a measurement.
{"formula": "NbSe5", "space_group": "Cmcm", "property": "surface energy and work function", "of": {"face": "(0 2 1)", "termination": "half a plane of Se, with half a plane of Se at 0.21 Å and Se at 0.53 Å beneath it as cut"}, "method": {"name": "r²SCAN+rVV10 on a slab", "program": "dft", "known_error": "In our r²SCAN tests, work functions were 0.2 eV too low on average and up to 0.7 (37 faces of 16 crystals), and five elements' mean surface energies within 21% of measurement; compounds' are untested."}, "notes": ["The surface stress is rough: in our test on one face of a metal, it went from 0.8 to 1.9 N/m with the mesh and the thickness.", "Layers, chains or molecules can stay where the learned potential left them, with forces under the limit, so the outer atoms' moves are unsure.", "The cut isn't flat, but goes round some atoms.", "The slab is bare and stoichiometric. A learned potential (PET-OMat) chose its cut and starting positions, from which r²SCAN+rVV10 relaxed it. A reconstruction may have been missed, and no other thickness was tried."], "values": {"surface_energy_J_per_m2": 0.21, "work_function_eV": 4.68, "tensile_surface_stress_averaged_over_directions_N_per_m": 0.2, "outer_atoms_move_out_from_slab_middle_A": {"Se": -0.09}}, "structure": {"cell": {"a": 3.522, "b": 13.609, "c": 12.481}, "sites": [["Nb", "4c", 0, 0.1965, 0.25], ["Se", "4c", 0, 0.8393, 0.25], ["Se", "8f", 0, 0.2901, 0.063], ["Se", "8f", 0, 0.4255, 0.6572]], "relaxed_in": "r²SCAN+rVV10", "starting_structure": "a calculated one from the Alexandria database", "slab": {"atoms": 48, "thickness_A": 11.9, "surface_cell": {"a": 7.04, "b": 14.32, "gamma": 82.9}}}, "ground_state": {"method": "r²SCAN+rVV10", "program": "dft", "energy_above_hull_meV_per_atom": 61, "magnetic_order": "none"}, "notes_on_the_results": {"notes": ["Relaxing forms new Se–Se bonds of 2.47 Å in place of severed ones.", "The cut breaks 2.0 Nb–Se (2.66 Å) and 2.0 Se–Se (2.60 Å) bonds per nm², besides 4.0 Se–Se (3.00 Å) contacts, for the two new faces together."]}, "run_times": {"this_property": ["The learned potential PET-OMat, first guess at the structure, which DFT may not use (12 atoms): 18 s on 4 vCPUs (AMD EPYC).", "The learned potential PET-OMat, screening and relaxations of candidate slabs, 3 runs (at most 112 atoms): from 82 s (1 face) to 6.0 min (14 faces) on 16 vCPUs (AMD EPYC), summing to 10 min.", "r²SCAN+rVV10 relaxation in a fixed cell, 4 runs (cell with vacuum): from 24 s (24 atoms, 33 k-points, 5 steps) to 16 min (96 atoms, 12 k-points, 15 steps) on 16 vCPUs (AMD EPYC), summing to 22 min.", "r²SCAN+rVV10 single point, 7 runs: from 30 s (24 atoms, 80 k-points, cell with vacuum) to 6.6 min (96 atoms, 24 k-points, cell with vacuum) on 16 vCPUs (AMD EPYC), summing to 17 min.", "r²SCAN+rVV10 single point (12 atoms, 800 k-points): 2.7 min on 4 vCPUs (Intel Xeon Platinum 8488C).", "Together these used 13 vCPU-hours.", "These runs were for 4 cuts of its faces together."]}}